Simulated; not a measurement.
{"formula": "Cu8Zn2Ga", "space_group": "C2/m", "property": "relaxed structure and formation energy", "method": {"name": "r²SCAN", "program": "dft", "known_error": "On alloys and other crystals with few anions or none in our tests, it missed measured formation enthalpies by 0.05 eV per atom and volumes by 1.5% on average. Its competing phases and elements may have used any of our builds. Put on one zero, their energies agreed within 0.13 meV per atom in nine of ten, but about one magnetic run in fifty ended in another state."}, "notes": ["The hull is built from a list of measured and predicted phases of these elements, in the same method. Most of those were relaxed by a learned potential and then loosely by DFT, which in a few left the potential's cell as it was.", "In our tests the cohesive energies of 22 transition metals missed by 0.4 eV per atom on average, and a compound carries its elements' errors in proportion.", "The states at the Fermi level are averaged over about 0.1 eV.", "A label such as Cu1 counts that element's sites, in the structure's order.", "The formation energy is relative to fcc Cu, hcp Zn and α-Ga.", "Our list of phases has no other structure of this formula, so none was compared."], "values": {"formation_energy_eV_per_atom": -0.083, "energy_above_hull_meV_per_atom": 8, "cohesive_energy_eV_per_atom": 3.44, "band_gap_eV": 0.0, "states_at_fermi_level_per_eV_per_atom": 0.27, "unenhanced_sommerfeld_coefficient_mJ_per_K2_per_mol_of_atoms": 0.65, "density_g_per_cm3": 8.88, "volume_Å3_per_atom": 12.06, "magnetic_order": "none", "dimensions_of_bonding": 3, "is_polar": false, "nearest_neighbours_Å": {"Cu–Zn": 2.51, "Cu–Cu": 2.52, "Cu–Ga": 2.55}, "neighbours": {"Cu1": "8 Cu (2 at 2.55, 1 at 2.56 and 5 at 2.59 Å), 1 Ga at 2.55 Å and 3 Zn (2 at 2.55 and 1 at 2.63 Å) [cuboctahedron]", "Cu2": "3 Zn (1 at 2.53 and 2 at 2.57 Å), 1 Ga at 2.55 Å and 8 Cu (3 at 2.57, 4 at 2.58 and 1 at 2.59 Å) [cuboctahedron]", "Cu3": "7 Cu (2 at 2.57, 2 at 2.58 and 3 at 2.59 Å), 3 Zn (1 at 2.57 and 2 at 2.58 Å) and 2 Ga at 2.58 Å [cuboctahedron]", "Cu4": "1 Zn at 2.51 Å, 9 Cu at 2.52 to 2.59 Å and 2 Ga at 2.60 Å [cuboctahedron]", "Zn": "10 Cu at 2.51 to 2.63 Å and 2 Zn at 2.67 Å [cuboctahedron]", "Ga": "12 Cu (4 at 2.55, 4 at 2.58 and 4 at 2.60 Å) [cuboctahedron]"}, "shortest_distances_of_other_pairs_Å": {"Zn–Ga": 3.62, "Ga–Ga": 3.67}, "lowest_mixture_of_other_formulas": [{"formula": "Cu6ZnGa", "space_group": "P-6m2", "share_of_atoms": 0.727, "formation_energy_eV_per_atom": -0.092, "structure_is_from": "OQMD"}, {"formula": "Cu3Zn", "space_group": "Pm-3m", "share_of_atoms": 0.21, "formation_energy_eV_per_atom": -0.076, "structure_is_by_analogy": true}, {"formula": "Cu5Zn8", "space_group": "I-43m", "share_of_atoms": 0.062, "formation_energy_eV_per_atom": -0.126, "structure_is_from": "the Materials Project"}], "energy_above_that_mixture_meV_per_atom": 8}, "structure": {"cell": {"a": 13.018, "b": 3.673, "c": 5.777, "beta": 106.21}, "sites": [["Cu", "4i", 0.0903, 0, 0.452], ["Cu", "4i", 0.181, 0, 0.9119], ["Cu", "4i", 0.3624, 0, 0.8174], ["Cu", "4i", 0.4556, 0, 0.2764], ["Zn", "4i", 0.2764, 0, 0.3583], ["Ga", "2a", 0, 0, 0]], "relaxed_in": "r²SCAN", "before_relaxation": {"source": "a guess, made by putting other elements into a known structure and scaling its cell", "space_group": "C2/m", "cell": {"a": 12.97, "b": 3.887, "c": 6.011, "beta": 109.29}, "sites": [["Cu", "4i", 0.0974, 0, 0.4552], ["Cu", "4i", 0.1795, 0, 0.9234], ["Cu", "4i", 0.3556, 0, 0.7999], ["Cu", "4i", 0.4543, 0, 0.2708], ["Zn", "4i", 0.2788, 0, 0.3579], ["Ga", "2a", 0, 0, 0]]}}, "notes_on_the_results": {"notes": ["DFT reaches this structure both by itself and after a learned potential has taken the relaxation's first steps. No distortion of lower symmetry was looked for, except any that an order of spins or orbitals brings, so the crystal may be unstable against one.", "No lower state came from starting with parallel spins."]}, "run_times": {"relaxation_and_ground_state": ["The learned potential PET-MAD, first guess at the structure, which DFT may not use (11 atoms): 17 s on 4 vCPUs (AMD EPYC).", "r²SCAN single point, 3 runs (11 atoms): from 11 s (80 k-points, spin-polarised) to 15 s (240 k-points, light settings) on 4 vCPUs (AMD EPYC), summing to 37 s.", "r²SCAN single point, 3 runs (11 atoms): from 7 s (240 k-points, spin-polarised, light settings) to 14 s (768 k-points) on 16 vCPUs (AMD EPYC), summing to 29 s.", "r²SCAN relaxation, 3 runs (11 atoms): from 7 s (120 k-points, 5 steps) to 29 s (768 k-points, 6 steps) on 16 vCPUs (AMD EPYC), summing to 52 s.", "r²SCAN single point with band energies (11 atoms, 405 k-points, bands at 501 k-points): 20 s on 16 vCPUs (AMD EPYC).", "Together these used 31 vCPU-minutes."]}}